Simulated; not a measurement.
{"formula": "FeBO3", "space_group": "R-3c", "property": "surface energy and band edges", "of": {"face": "(0 1 -1 2)", "termination": "half a plane of BO, with O at 1.04 Å beneath it as cut"}, "method": {"name": "r²SCAN+U (U = 2.5 eV on Fe) on a slab, with HSE06 for the band edges that are marked so", "program": "dft", "known_error": "Magnets with a gap are untested, and on ten faces of other crystals ionisation energies were on average 0.8 eV too low in r²SCAN and 0.4 eV off in HSE06, and up to 1.7 and 1.1 too low. No slab in those tests had a U."}, "notes": ["The slab was started in the crystal's magnetic order, and no other was tried at the face.", "The band edges are the crystal's own, and leave out the face's states in the gap.", "The moments are sizes, for each element's outermost atoms, however deep those lie. Each is within a sphere whose radius is about 0.4 of its atom's shortest bond, so a change in that bond at the face changes the value by that alone.", "The cut leaves half of one plane on each side, and a face that ends in a whole plane can have very different values.", "The cut breaks 7.8 B–O (1.38 Å) and 7.8 Fe–O (2.03 Å) bonds per nm², for the two new faces together.", "With a U, the d or f electrons at a face may have several states, and no other was sought.", "The slab is bare and stoichiometric. A learned potential (PET-OMat) chose its cut and starting positions, from which r²SCAN+U relaxed it, with its middle held. A reconstruction may have been missed.", "The remaining notes are on the crystal's structure and ground state.", "In our tests on oxides, the gap in r²SCAN with a U missed measured ones by 0.5 eV on average, and was about as often too wide as too narrow.", "r²SCAN+U can choose the wrong magnetic order, or give one to a crystal that really has none."], "values": {"surface_energy_J_per_m2": 1.12, "ionisation_energy_eV": 8.26, "electron_affinity_eV": 5.63, "ionisation_energy_hse06_eV": 9.06, "electron_affinity_hse06_eV": 5.39, "gap_at_face_eV": 2.05, "filled_surface_states_above_valence_top_eV": 0.36, "empty_surface_states_below_conduction_bottom_eV": 0.22, "tensile_surface_stress_averaged_over_directions_N_per_m": 1.5, "outer_atoms_move_out_from_slab_middle_A": {"O": -0.19, "B": -0.58}, "moment_within_spheres_of_topmost_atoms_μB": {"Fe": 3.9}, "their_moment_within_spheres_in_the_crystal_μB": {"Fe": 4.05}}, "structure": {"cell": {"a": 4.633, "c": 14.535}, "sites": [["Fe", "6b", 0, 0, 0], ["B", "6a", 0, 0, 0.25], ["O", "18e", 0.2972, 0, 0.25]], "relaxed_in": "r²SCAN+U (U = 2.5 eV on Fe)", "starting_structure": "a measured one from the Crystallography Open Database", "slab": {"atoms": 50, "thickness_A": 17.6, "surface_cell": {"a": 4.63, "b": 5.53, "gamma": 90.0}}}, "ground_state": {"method": "r²SCAN+U", "program": "dft", "energy_above_hull_meV_per_atom": 0, "magnetic_order": "antiferromagnetic"}, "notes_on_the_results": {"notes": ["Relaxing forms new B–O bonds of 1.42 Å in place of severed ones."]}, "run_times": {"this_property": ["The learned potential PET-OMat, first guess at the structure, which DFT may not use (10 atoms): 10 s on 4 vCPUs (Intel Xeon).", "The learned potential PET-OMat, screening and relaxations of candidate slabs, 3 runs (at most 96 atoms): from 90 s (1 face) to 4.0 min (13 faces) on 16 vCPUs, summing to 7.0 min.", "r²SCAN+U relaxation in a fixed cell (40 atoms, 12 k-points, spin-polarised, cell with vacuum, 4 steps): 4 s on one H100 GPU.", "r²SCAN+U relaxation in a fixed cell, 5 runs (spin-polarised, cell with vacuum, 5 steps): from 19 s (30 atoms, 12 k-points) to 92 s (100 atoms, 6 k-points) on 16 vCPUs (AMD EPYC), summing to 3.6 min.", "r²SCAN+U single point (40 atoms, 15 k-points, spin-polarised, cell with vacuum): 3 s on one H100 GPU.", "r²SCAN+U single point, 2 runs (10 atoms, spin-polarised): 8 s (140 k-points) and 13 s (135 k-points) on 4 vCPUs (AMD EPYC).", "r²SCAN+U single point, 9 runs (spin-polarised): from 11 s (30 atoms, 9 k-points, cell with vacuum) to 67 s (100 atoms, 12 k-points, cell with vacuum) on 16 vCPUs (AMD EPYC), summing to 4.1 min.", "r²SCAN+U single point with band energies, 3 runs (spin-polarised, cell with vacuum): from 49 s (60 atoms, 15 k-points, bands at 29 k-points) to 2.7 min (100 atoms, 12 k-points, bands at 29 k-points) on 16 vCPUs (AMD EPYC), summing to 4.8 min.", "r²SCAN+U single point with band energies (10 atoms, 108 k-points, bands at 1 k-point, spin-polarised): 6 s on 4 vCPUs (AMD EPYC).", "HSE06 single point with band energies (10 atoms, 108 k-points, bands at 4 k-points, spin-polarised): 18 s on 16 vCPUs (AMD EPYC).", "HSE06 single point, 3 runs (spin-polarised, cell with vacuum): from 6.7 min (30 atoms, 9 k-points) to 46 min (60 atoms, 6 k-points) on 16 vCPUs (AMD EPYC), summing to 66 min.", "Together these used 23 vCPU-hours and 7 s of an H100.", "These runs were for 3 cuts of its faces together."]}}